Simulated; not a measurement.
{"series": "Core levels after adsorption of Hf(NEtMe)4 on monoclinic HfO₂(-111)", "what_changes": "how the surface is ended", "about": "These values are gathered from the members' own records, and the series may have further members that aren't given here. A pair of members is compared in the methods that have both. The methods disagree on it if two put it in opposite orders, each by more than any stated margin, and it's otherwise too close to tell if one is within that margin. Signs are counted likewise. A percentage is null where the mean size is within the margin. Agreement between methods doesn't show that they're right.", "quantities": [{"quantity": "Hf 4f7/2 binding energy from the clean face's vacuum level, in eV", "methods_and_checks": ["Plane-wave PAW DFT in VASP 6.6.1, as the difference of total energies with and without a core hole, corrected on a surface for the hole's periodic images. Each functional takes the same structure, which r²SCAN+rVV10 in our DFT code relaxed, mostly from a learned potential's proposal. Each element's binding energies are tied to one measured line, so the functionals' agreement on their size shows little, and it's their changes between members that test them. The runs have a frozen core, and on our test molecules r²SCAN's 2p shifts of Al, Si, P and S were on average 6 to 7% larger than all-electron PySCF's, by up to 0.6 eV, and some metals' were off by as large a share or more. A small shift whose initial- and final-state parts nearly cancel can be off by a larger one. A member with unlike atoms of an element gives the sort that its note names. Unless the quantity names an element, that atom can be of another element from one member to the next, as the one that binds comes first. Outside metals each face has its own zero, its vacuum level, so a change of binding energy between faces includes that of their potentials, and spectra wouldn't show it as it stands. Members can differ in their site and coverage, and their own records have the known errors."], "members": [{"member": "bare monoclinic HfO₂(-111)", "note": "4f7/2 of Hf in Hf(NEtMe)4, bonded to 4 N, and to 2 O of the surface; its sort is unchecked against measurements", "r²SCAN": 20.66, "HSE06": 20.63, "PBEsol": 20.35}, {"member": "fluorinated monoclinic HfO₂(-111), with 18.3 F per nm²", "note": "4f7/2 of Hf in Hf(NEtMe)4, bonded to 4 N, and to F of the surface; its own record has a doubt; its sort is unchecked against measurements", "r²SCAN": 21.61, "HSE06": 21.65, "PBEsol": 21.26}, {"member": "hydroxylated monoclinic HfO₂(-111), with 2.3 terminal OH and 2.3 bridging OH per nm²", "note": "4f7/2 of Hf in Hf(NEtMe)4, bonded to 4 N and C, and to 2 O of the surface; its sort is unchecked against measurements", "r²SCAN": 20.92, "HSE06": 20.93, "PBEsol": 20.56}, {"member": "hydroxylated monoclinic HfO₂(-111), with 2.3 terminal OH, 2.3 bridging OH and 2.3 H₂O per nm²", "note": "4f7/2 of Hf in Hf(NEtMe)4, bonded to 4 N, and to O of the surface; its own record has a doubt; its sort is unchecked against measurements", "r²SCAN": 20.17, "HSE06": 20.2, "PBEsol": 19.84}], "agreement": {"margin": 0.1, "all methods": {"on_each_member's_sign": {"agree": 4, "disagree": 0}, "on_each_pair's_order": {"agree": 6, "disagree": 0}}, "HSE06 against r²SCAN": {"on_each_member's_sign": {"agree": 4, "disagree": 0}, "on_each_pair's_order": {"agree": 6, "disagree": 0}, "mean_difference": 0.0125, "mean_absolute_difference_as_percent_of_the_mean_size": 0.1, "mean_absolute_difference_in_changes_between_members_as_percent_of_their_mean_size": 5.0}, "PBEsol against r²SCAN": {"on_each_member's_sign": {"agree": 4, "disagree": 0}, "on_each_pair's_order": {"agree": 6, "disagree": 0}, "mean_difference": -0.338, "mean_absolute_difference_as_percent_of_the_mean_size": 1.6, "mean_absolute_difference_in_changes_between_members_as_percent_of_their_mean_size": 3.7}}}, {"quantity": "shift from free Hf(NEtMe)4's Hf bonded to 4 N, in eV", "methods_and_checks": ["Plane-wave PAW DFT in VASP 6.6.1, as the difference of total energies with and without a core hole, corrected on a surface for the hole's periodic images. Each functional takes the same structure, which r²SCAN+rVV10 in our DFT code relaxed, mostly from a learned potential's proposal. Each element's binding energies are tied to one measured line, so the functionals' agreement on their size shows little, and it's their changes between members that test them. The runs have a frozen core, and on our test molecules r²SCAN's 2p shifts of Al, Si, P and S were on average 6 to 7% larger than all-electron PySCF's, by up to 0.6 eV, and some metals' were off by as large a share or more. A small shift whose initial- and final-state parts nearly cancel can be off by a larger one. A member with unlike atoms of an element gives the sort that its note names. Unless the quantity names an element, that atom can be of another element from one member to the next, as the one that binds comes first. Outside metals each face has its own zero, its vacuum level, so a change of binding energy between faces includes that of their potentials, and spectra wouldn't show it as it stands. Members can differ in their site and coverage, and their own records have the known errors."], "members": [{"member": "bare monoclinic HfO₂(-111)", "note": "4f7/2 of Hf in Hf(NEtMe)4, bonded to 4 N, and to 2 O of the surface; counted from free Hf(NEtMe)4's Hf bonded to 4 N; its sort is unchecked against measurements", "r²SCAN": 0.52, "HSE06": 0.5, "PBEsol": 0.49}, {"member": "fluorinated monoclinic HfO₂(-111), with 18.3 F per nm²", "note": "4f7/2 of Hf in Hf(NEtMe)4, bonded to 4 N, and to F of the surface; counted from free Hf(NEtMe)4's Hf bonded to 4 N; its own record has a doubt; its sort is unchecked against measurements", "r²SCAN": 1.47, "HSE06": 1.52, "PBEsol": 1.4}, {"member": "hydroxylated monoclinic HfO₂(-111), with 2.3 terminal OH and 2.3 bridging OH per nm²", "note": "4f7/2 of Hf in Hf(NEtMe)4, bonded to 4 N and C, and to 2 O of the surface; counted from free Hf(NEtMe)4's Hf bonded to 4 N; its sort is unchecked against measurements", "r²SCAN": 0.78, "PBEsol": 0.7}, {"member": "hydroxylated monoclinic HfO₂(-111), with 2.3 terminal OH, 2.3 bridging OH and 2.3 H₂O per nm²", "note": "4f7/2 of Hf in Hf(NEtMe)4, bonded to 4 N, and to O of the surface; counted from free Hf(NEtMe)4's Hf bonded to 4 N; its own record has a doubt; its sort is unchecked against measurements", "r²SCAN": 0.04, "HSE06": 0.07, "PBEsol": -0.02}]}, {"quantity": "N 1s binding energy from the clean face's vacuum level, in eV", "methods_and_checks": ["Plane-wave PAW DFT in VASP 6.6.1, as the difference of total energies with and without a core hole, corrected on a surface for the hole's periodic images. Each functional takes the same structure, which r²SCAN+rVV10 in our DFT code relaxed, mostly from a learned potential's proposal. Each element's binding energies are tied to one measured line, so the functionals' agreement on their size shows little, and it's their changes between members that test them. The runs have a frozen core, and on our test molecules r²SCAN's 2p shifts of Al, Si, P and S were on average 6 to 7% larger than all-electron PySCF's, by up to 0.6 eV, and some metals' were off by as large a share or more. A small shift whose initial- and final-state parts nearly cancel can be off by a larger one. A member with unlike atoms of an element gives the sort that its note names. Unless the quantity names an element, that atom can be of another element from one member to the next, as the one that binds comes first. Outside metals each face has its own zero, its vacuum level, so a change of binding energy between faces includes that of their potentials, and spectra wouldn't show it as it stands. Members can differ in their site and coverage, and their own records have the known errors."], "members": [{"member": "bare monoclinic HfO₂(-111)", "note": "1s of N in Hf(NEtMe)4, bonded to 2 C and Hf, and to Hf of the surface; its sort is unchecked against measurements", "r²SCAN": 402.71, "HSE06": 402.78, "PBEsol": 402.89}, {"member": "fluorinated monoclinic HfO₂(-111), with 18.3 F per nm²", "note": "1s of N in Hf(NEtMe)4, bonded to 2 C and Hf, and to Hf of the surface; its own record has a doubt; its sort is unchecked against measurements", "r²SCAN": 405.08, "HSE06": 405.23, "PBEsol": 405.15}, {"member": "hydroxylated monoclinic HfO₂(-111), with 2.3 terminal OH and 2.3 bridging OH per nm²", "note": "1s of N in Hf(NEtMe)4, bonded to 2 C and Hf, and to Hf of the surface; its sort is unchecked against measurements", "r²SCAN": 402.59, "HSE06": 402.69, "PBEsol": 402.77}, {"member": "hydroxylated monoclinic HfO₂(-111), with 2.3 terminal OH, 2.3 bridging OH and 2.3 H₂O per nm²", "note": "1s of N in Hf(NEtMe)4, bonded to 2 C and Hf, and to Hf of the surface; its own record has a doubt; its sort is unchecked against measurements", "r²SCAN": 402.71, "HSE06": 402.82, "PBEsol": 402.85}], "agreement": {"margin": 0.1, "all methods": {"on_each_member's_sign": {"agree": 4, "disagree": 0}, "on_each_pair's_order": {"agree": 3, "disagree": 0, "too_close_to_tell": 3}}, "HSE06 against r²SCAN": {"on_each_member's_sign": {"agree": 4, "disagree": 0}, "on_each_pair's_order": {"agree": 4, "disagree": 0, "too_close_to_tell": 2}, "mean_difference": 0.108, "mean_absolute_difference_as_percent_of_the_mean_size": 0.0, "mean_absolute_difference_in_changes_between_members_as_percent_of_their_mean_size": 3.3}, "PBEsol against r²SCAN": {"on_each_member's_sign": {"agree": 4, "disagree": 0}, "on_each_pair's_order": {"agree": 4, "disagree": 0, "too_close_to_tell": 2}, "mean_difference": 0.143, "mean_absolute_difference_as_percent_of_the_mean_size": 0.0, "mean_absolute_difference_in_changes_between_members_as_percent_of_their_mean_size": 5.0}}}, {"quantity": "shift from free Hf(NEtMe)4's N bonded to 2 C and Hf, in eV", "methods_and_checks": ["Plane-wave PAW DFT in VASP 6.6.1, as the difference of total energies with and without a core hole, corrected on a surface for the hole's periodic images. Each functional takes the same structure, which r²SCAN+rVV10 in our DFT code relaxed, mostly from a learned potential's proposal. Each element's binding energies are tied to one measured line, so the functionals' agreement on their size shows little, and it's their changes between members that test them. The runs have a frozen core, and on our test molecules r²SCAN's 2p shifts of Al, Si, P and S were on average 6 to 7% larger than all-electron PySCF's, by up to 0.6 eV, and some metals' were off by as large a share or more. A small shift whose initial- and final-state parts nearly cancel can be off by a larger one. A member with unlike atoms of an element gives the sort that its note names. Unless the quantity names an element, that atom can be of another element from one member to the next, as the one that binds comes first. Outside metals each face has its own zero, its vacuum level, so a change of binding energy between faces includes that of their potentials, and spectra wouldn't show it as it stands. Members can differ in their site and coverage, and their own records have the known errors."], "members": [{"member": "bare monoclinic HfO₂(-111)", "note": "1s of N in Hf(NEtMe)4, bonded to 2 C and Hf, and to Hf of the surface; counted from free Hf(NEtMe)4's N bonded to 2 C and Hf; its sort is unchecked against measurements", "r²SCAN": -0.03, "HSE06": -0.02, "PBEsol": -0.03}, {"member": "fluorinated monoclinic HfO₂(-111), with 18.3 F per nm²", "note": "1s of N in Hf(NEtMe)4, bonded to 2 C and Hf, and to Hf of the surface; counted from free Hf(NEtMe)4's N bonded to 2 C and Hf; its own record has a doubt; its sort is unchecked against measurements", "r²SCAN": 2.31, "HSE06": 2.4, "PBEsol": 2.19}, {"member": "hydroxylated monoclinic HfO₂(-111), with 2.3 terminal OH and 2.3 bridging OH per nm²", "note": "1s of N in Hf(NEtMe)4, bonded to 2 C and Hf, and to Hf of the surface; counted from free Hf(NEtMe)4's N bonded to 2 C and Hf; its sort is unchecked against measurements", "r²SCAN": -0.15, "HSE06": -0.11, "PBEsol": -0.16}, {"member": "hydroxylated monoclinic HfO₂(-111), with 2.3 terminal OH, 2.3 bridging OH and 2.3 H₂O per nm²", "note": "1s of N in Hf(NEtMe)4, bonded to 2 C and Hf, and to Hf of the surface; counted from free Hf(NEtMe)4's N bonded to 2 C and Hf; its own record has a doubt; its sort is unchecked against measurements", "r²SCAN": -0.06, "HSE06": -0.01, "PBEsol": -0.11}], "agreement": {"margin": 0.1, "all methods": {"on_each_member's_sign": {"agree": 2, "disagree": 0, "too_close_to_tell": 2}, "on_each_pair's_order": {"agree": 3, "disagree": 0, "too_close_to_tell": 3}}, "HSE06 against r²SCAN": {"on_each_member's_sign": {"agree": 2, "disagree": 0, "too_close_to_tell": 2}, "on_each_pair's_order": {"agree": 3, "disagree": 0, "too_close_to_tell": 3}, "mean_difference": 0.0475, "mean_absolute_difference_as_percent_of_the_mean_size": 7.5, "mean_absolute_difference_in_changes_between_members_as_percent_of_their_mean_size": 3.4}, "PBEsol against r²SCAN": {"on_each_member's_sign": {"agree": 2, "disagree": 0, "too_close_to_tell": 2}, "on_each_pair's_order": {"agree": 4, "disagree": 0, "too_close_to_tell": 2}, "mean_difference": -0.045, "mean_absolute_difference_as_percent_of_the_mean_size": 7.1, "mean_absolute_difference_in_changes_between_members_as_percent_of_their_mean_size": 5.4}}}, {"quantity": "C 1s binding energy from the clean face's vacuum level, in eV", "methods_and_checks": ["Plane-wave PAW DFT in VASP 6.6.1, as the difference of total energies with and without a core hole, corrected on a surface for the hole's periodic images. Each functional takes the same structure, which r²SCAN+rVV10 in our DFT code relaxed, mostly from a learned potential's proposal. Each element's binding energies are tied to one measured line, so the functionals' agreement on their size shows little, and it's their changes between members that test them. The runs have a frozen core, and on our test molecules r²SCAN's 2p shifts of Al, Si, P and S were on average 6 to 7% larger than all-electron PySCF's, by up to 0.6 eV, and some metals' were off by as large a share or more. A small shift whose initial- and final-state parts nearly cancel can be off by a larger one. A member with unlike atoms of an element gives the sort that its note names. Unless the quantity names an element, that atom can be of another element from one member to the next, as the one that binds comes first. Outside metals each face has its own zero, its vacuum level, so a change of binding energy between faces includes that of their potentials, and spectra wouldn't show it as it stands. Members can differ in their site and coverage, and their own records have the known errors."], "members": [{"member": "bare monoclinic HfO₂(-111)", "note": "1s of C in Hf(NEtMe)4, bonded to 2 H, N and C, and to Hf of the surface; its sort is unchecked against measurements", "r²SCAN": 290.89, "HSE06": 290.96, "PBEsol": 290.85}, {"member": "fluorinated monoclinic HfO₂(-111), with 18.3 F per nm²", "note": "1s of C in Hf(NEtMe)4, bonded to 3 H and N; the mean of 2 at 291.16 and 2 at 291.94 in r²SCAN; its own record has a doubt; its sort is unchecked against measurements", "r²SCAN": 291.55, "HSE06": 291.61, "PBEsol": 291.49}, {"member": "hydroxylated monoclinic HfO₂(-111), with 2.3 terminal OH and 2.3 bridging OH per nm²", "note": "1s of C in Hf(NEtMe)4, bonded to 3 H, N and Hf; its sort is unchecked against measurements", "r²SCAN": 289.99, "HSE06": 290.02, "PBEsol": 289.94}, {"member": "hydroxylated monoclinic HfO₂(-111), with 2.3 terminal OH, 2.3 bridging OH and 2.3 H₂O per nm²", "note": "1s of C in Hf(NEtMe)4, bonded to 2 H, N and C; its own record has a doubt; its sort is unchecked against measurements", "r²SCAN": 290.01, "HSE06": 290.05, "PBEsol": 289.98}]}, {"quantity": "shift from free Hf(NEtMe)4's C bonded to 2 H, N and C, in eV", "methods_and_checks": ["Plane-wave PAW DFT in VASP 6.6.1, as the difference of total energies with and without a core hole, corrected on a surface for the hole's periodic images. Each functional takes the same structure, which r²SCAN+rVV10 in our DFT code relaxed, mostly from a learned potential's proposal. Each element's binding energies are tied to one measured line, so the functionals' agreement on their size shows little, and it's their changes between members that test them. The runs have a frozen core, and on our test molecules r²SCAN's 2p shifts of Al, Si, P and S were on average 6 to 7% larger than all-electron PySCF's, by up to 0.6 eV, and some metals' were off by as large a share or more. A small shift whose initial- and final-state parts nearly cancel can be off by a larger one. A member with unlike atoms of an element gives the sort that its note names. Unless the quantity names an element, that atom can be of another element from one member to the next, as the one that binds comes first. Outside metals each face has its own zero, its vacuum level, so a change of binding energy between faces includes that of their potentials, and spectra wouldn't show it as it stands. Members can differ in their site and coverage, and their own records have the known errors."], "members": [{"member": "bare monoclinic HfO₂(-111)", "note": "1s of C in Hf(NEtMe)4, bonded to 2 H, N and C, and to Hf of the surface; counted from free Hf(NEtMe)4's C bonded to 2 H, N and C; its sort is unchecked against measurements", "r²SCAN": 0.07, "HSE06": 0.1, "PBEsol": 0.01}, {"member": "fluorinated monoclinic HfO₂(-111), with 18.3 F per nm²", "note": "1s of C in Hf(NEtMe)4, bonded to 2 H, N and C; the mean of 3 at 0.84 and 1 at 1.60 in r²SCAN; counted from free Hf(NEtMe)4's C bonded to 2 H, N and C; its own record has a doubt; its sort is unchecked against measurements", "r²SCAN": 1.03, "HSE06": 1.06, "PBEsol": 0.97}, {"member": "hydroxylated monoclinic HfO₂(-111), with 2.3 terminal OH and 2.3 bridging OH per nm²", "note": "1s of C in Hf(NEtMe)4, bonded to 2 H, N and C; counted from free Hf(NEtMe)4's C bonded to 2 H, N and C; its sort is unchecked against measurements", "r²SCAN": -0.59, "HSE06": -0.6, "PBEsol": -0.58}, {"member": "hydroxylated monoclinic HfO₂(-111), with 2.3 terminal OH, 2.3 bridging OH and 2.3 H₂O per nm²", "note": "1s of C in Hf(NEtMe)4, bonded to 2 H, N and C; counted from free Hf(NEtMe)4's C bonded to 2 H, N and C; its own record has a doubt; its sort is unchecked against measurements", "r²SCAN": -0.81, "HSE06": -0.81, "PBEsol": -0.86}], "agreement": {"margin": 0.1, "all methods": {"on_each_member's_sign": {"agree": 3, "disagree": 0, "too_close_to_tell": 1}, "on_each_pair's_order": {"agree": 6, "disagree": 0}}, "HSE06 against r²SCAN": {"on_each_member's_sign": {"agree": 3, "disagree": 0, "too_close_to_tell": 1}, "on_each_pair's_order": {"agree": 6, "disagree": 0}, "mean_difference": 0.0125, "mean_absolute_difference_as_percent_of_the_mean_size": 2.8, "mean_absolute_difference_in_changes_between_members_as_percent_of_their_mean_size": 2.4}, "PBEsol against r²SCAN": {"on_each_member's_sign": {"agree": 3, "disagree": 0, "too_close_to_tell": 1}, "on_each_pair's_order": {"agree": 6, "disagree": 0}, "mean_difference": -0.04, "mean_absolute_difference_as_percent_of_the_mean_size": 7.2, "mean_absolute_difference_in_changes_between_members_as_percent_of_their_mean_size": 3.6}}}, {"quantity": "shift from free Hf(NEtMe)4's C bonded to 3 H and N, in eV", "methods_and_checks": ["Plane-wave PAW DFT in VASP 6.6.1, as the difference of total energies with and without a core hole, corrected on a surface for the hole's periodic images. Each functional takes the same structure, which r²SCAN+rVV10 in our DFT code relaxed, mostly from a learned potential's proposal. Each element's binding energies are tied to one measured line, so the functionals' agreement on their size shows little, and it's their changes between members that test them. The runs have a frozen core, and on our test molecules r²SCAN's 2p shifts of Al, Si, P and S were on average 6 to 7% larger than all-electron PySCF's, by up to 0.6 eV, and some metals' were off by as large a share or more. A small shift whose initial- and final-state parts nearly cancel can be off by a larger one. A member with unlike atoms of an element gives the sort that its note names. Unless the quantity names an element, that atom can be of another element from one member to the next, as the one that binds comes first. Outside metals each face has its own zero, its vacuum level, so a change of binding energy between faces includes that of their potentials, and spectra wouldn't show it as it stands. Members can differ in their site and coverage, and their own records have the known errors."], "members": [{"member": "bare monoclinic HfO₂(-111)", "note": "1s of C in Hf(NEtMe)4, bonded to 3 H and N; counted from free Hf(NEtMe)4's C bonded to 3 H and N (the mean of 4 such atoms, at 290.79 eV in r²SCAN, which lie from 290.73 to 290.92); its sort is unchecked against measurements", "r²SCAN": -0.69, "HSE06": -0.7, "PBEsol": -0.7}, {"member": "fluorinated monoclinic HfO₂(-111), with 18.3 F per nm²", "note": "1s of C in Hf(NEtMe)4, bonded to 3 H and N; the mean of 2 at 0.37 and 2 at 1.15 in r²SCAN; counted from free Hf(NEtMe)4's C bonded to 3 H and N (the mean of 4 such atoms, at 290.79 eV in r²SCAN, which lie from 290.73 to 290.92); its own record has a doubt; its sort is unchecked against measurements", "r²SCAN": 0.76, "PBEsol": 0.72}, {"member": "hydroxylated monoclinic HfO₂(-111), with 2.3 terminal OH and 2.3 bridging OH per nm²", "note": "1s of C in Hf(NEtMe)4, bonded to 3 H, N and Hf; counted from free Hf(NEtMe)4's C bonded to 3 H and N (the mean of 4 such atoms, at 290.79 eV in r²SCAN, which lie from 290.73 to 290.92); its sort is unchecked against measurements", "PBEsol": -0.82}, {"member": "hydroxylated monoclinic HfO₂(-111), with 2.3 terminal OH, 2.3 bridging OH and 2.3 H₂O per nm²", "note": "1s of C in Hf(NEtMe)4, bonded to 3 H and N; counted from free Hf(NEtMe)4's C bonded to 3 H and N (the mean of 4 such atoms, at 290.79 eV in r²SCAN, which lie from 290.73 to 290.92); its own record has a doubt; its sort is unchecked against measurements", "r²SCAN": -0.85, "HSE06": -0.85, "PBEsol": -0.88}]}, {"quantity": "shift from free Hf(NEtMe)4's C bonded to 3 H and C, in eV", "methods_and_checks": ["Plane-wave PAW DFT in VASP 6.6.1, as the difference of total energies with and without a core hole, corrected on a surface for the hole's periodic images. Each functional takes the same structure, which r²SCAN+rVV10 in our DFT code relaxed, mostly from a learned potential's proposal. Each element's binding energies are tied to one measured line, so the functionals' agreement on their size shows little, and it's their changes between members that test them. The runs have a frozen core, and on our test molecules r²SCAN's 2p shifts of Al, Si, P and S were on average 6 to 7% larger than all-electron PySCF's, by up to 0.6 eV, and some metals' were off by as large a share or more. A small shift whose initial- and final-state parts nearly cancel can be off by a larger one. A member with unlike atoms of an element gives the sort that its note names. Unless the quantity names an element, that atom can be of another element from one member to the next, as the one that binds comes first. Outside metals each face has its own zero, its vacuum level, so a change of binding energy between faces includes that of their potentials, and spectra wouldn't show it as it stands. Members can differ in their site and coverage, and their own records have the known errors."], "members": [{"member": "bare monoclinic HfO₂(-111)", "note": "1s of C in Hf(NEtMe)4, bonded to 3 H and C; counted from free Hf(NEtMe)4's C bonded to 3 H and C; its sort is unchecked against measurements", "r²SCAN": -0.21, "HSE06": -0.22, "PBEsol": -0.17}, {"member": "fluorinated monoclinic HfO₂(-111), with 18.3 F per nm²", "note": "1s of C in Hf(NEtMe)4, bonded to 3 H and C; the mean of 3 at 0.84 and 1 at 1.67 in r²SCAN; counted from free Hf(NEtMe)4's C bonded to 3 H and C; its own record has a doubt; its sort is unchecked against measurements", "r²SCAN": 1.05, "HSE06": 1.09, "PBEsol": 1.01}, {"member": "hydroxylated monoclinic HfO₂(-111), with 2.3 terminal OH and 2.3 bridging OH per nm²", "note": "1s of C in Hf(NEtMe)4, bonded to 3 H and C; counted from free Hf(NEtMe)4's C bonded to 3 H and C; its sort is unchecked against measurements", "r²SCAN": -0.47, "HSE06": -0.46, "PBEsol": -0.49}, {"member": "hydroxylated monoclinic HfO₂(-111), with 2.3 terminal OH, 2.3 bridging OH and 2.3 H₂O per nm²", "note": "1s of C in Hf(NEtMe)4, bonded to 3 H and C; counted from free Hf(NEtMe)4's C bonded to 3 H and C; its own record has a doubt; its sort is unchecked against measurements", "r²SCAN": -0.49, "HSE06": -0.49, "PBEsol": -0.5}], "agreement": {"margin": 0.1, "all methods": {"on_each_member's_sign": {"agree": 4, "disagree": 0}, "on_each_pair's_order": {"agree": 5, "disagree": 0, "too_close_to_tell": 1}}, "HSE06 against r²SCAN": {"on_each_member's_sign": {"agree": 4, "disagree": 0}, "on_each_pair's_order": {"agree": 5, "disagree": 0, "too_close_to_tell": 1}, "mean_difference": 0.01, "mean_absolute_difference_as_percent_of_the_mean_size": 2.7, "mean_absolute_difference_in_changes_between_members_as_percent_of_their_mean_size": 3.3}, "PBEsol against r²SCAN": {"on_each_member's_sign": {"agree": 4, "disagree": 0}, "on_each_pair's_order": {"agree": 5, "disagree": 0, "too_close_to_tell": 1}, "mean_difference": -0.0075, "mean_absolute_difference_as_percent_of_the_mean_size": 5.0, "mean_absolute_difference_in_changes_between_members_as_percent_of_their_mean_size": 5.1}}}, {"quantity": "shift from the substrate's own line, of a surface atom that the species has changed, in eV", "methods_and_checks": ["Plane-wave PAW DFT in VASP 6.6.1, as the difference of total energies with and without a core hole, corrected on a surface for the hole's periodic images. Each functional takes the same structure, which r²SCAN+rVV10 in our DFT code relaxed, mostly from a learned potential's proposal. Each element's binding energies are tied to one measured line, so the functionals' agreement on their size shows little, and it's their changes between members that test them. The runs have a frozen core, and on our test molecules r²SCAN's 2p shifts of Al, Si, P and S were on average 6 to 7% larger than all-electron PySCF's, by up to 0.6 eV, and some metals' were off by as large a share or more. A small shift whose initial- and final-state parts nearly cancel can be off by a larger one. A member with unlike atoms of an element gives the sort that its note names. Unless the quantity names an element, that atom can be of another element from one member to the next, as the one that binds comes first. Outside metals each face has its own zero, its vacuum level, so a change of binding energy between faces includes that of their potentials, and spectra wouldn't show it as it stands. Members can differ in their site and coverage, and their own records have the known errors."], "members": [{"member": "bare monoclinic HfO₂(-111)", "note": "4f7/2 of surface Hf bonded to 6 O, and to N of the species; its sort is unchecked against measurements", "r²SCAN": -0.24, "HSE06": -0.24, "PBEsol": -0.24}, {"member": "fluorinated monoclinic HfO₂(-111), with 18.3 F per nm²", "note": "4f7/2 of surface Hf bonded to 4 F and O, and to N of the species; its own record has a doubt; its sort is unchecked against measurements. Its energy was slow to settle, probably as electrons drifted into a level that the hole pulls down, so every functional's value may include some or all of that transfer.", "HSE06": 0.46, "PBEsol": 0.4}, {"member": "hydroxylated monoclinic HfO₂(-111), with 2.3 terminal OH and 2.3 bridging OH per nm²", "note": "4f7/2 of surface Hf bonded to 6 O, and to N of the species; its sort is unchecked against measurements", "r²SCAN": -0.05, "HSE06": -0.03, "PBEsol": -0.07}, {"member": "hydroxylated monoclinic HfO₂(-111), with 2.3 terminal OH, 2.3 bridging OH and 2.3 H₂O per nm²", "note": "4f7/2 of surface Hf bonded to 6 O, and to N of the species; its own record has a doubt; its sort is unchecked against measurements", "r²SCAN": 0.1, "HSE06": 0.15, "PBEsol": 0.08}]}]}